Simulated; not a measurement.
{"formula": "Ba3Si2As4", "space_group": "C2/c", "property": "refractive index and optical absorption", "method": {"name": "r²SCAN+rVV10 by independent particles, moved to HSE06's gap, without excitons, local fields, phonons or spin–orbit coupling", "program": "dft", "known_error": "In our tests on 54 crystals with direct gaps over 1.2 eV, it missed the refractive index measured below the gap by 3% on average, while Abbe numbers were about a quarter too high, and absorption near the edge was often only half the measured."}, "notes": ["The remaining notes are on the crystal's structure and ground state.", "A crystal with this formula and space group has been made, but this one began from another, predicted structure, and needn't have the same arrangement of atoms."], "caution": "The crystal's structure or ground state is in some doubt; see the notes after the results.", "values": {"refractive_index_at_long_wavelengths": 3.39, "electronic_permittivity": 11.5, "refractive_index_at_589_nm": 3.89, "refractive_index_at_589_nm_by_polarisation": {"nearly perpendicular to the bc plane": 3.53, "along b": 3.78, "at 3° from c": 4.34}, "birefringence_at_long_wavelengths": 0.335, "birefringence_at_589_nm": 0.814, "abbe_number": null, "onset_of_direct_absorption_at_1_per_μm_eV": 0.96, "onset_above_band_gap_eV": 0.27, "onset_of_direct_absorption_at_10_per_μm_eV": 1.63, "direct_absorption_at_589_nm_per_μm": 22, "efficiency_of_an_ideal_solar_cell_0.5_μm_thick_by_direct_absorption_percent": 17.8}, "structure": {"cell": {"a": 15.982, "b": 9.33, "c": 6.929, "beta": 97.39}, "sites": [["Ba", "4e", 0, 0.0091, 0.25], ["Ba", "8f", 0.1257, 0.3757, 0.5482], ["Si", "8f", 0.1924, 0.161, 0.994], ["As", "8f", 0.0698, 0.2835, 1.019], ["As", "8f", 0.2054, 0.0647, 0.666]], "relaxed_in": "r²SCAN+rVV10", "starting_structure": "a calculated one from the Alexandria database"}, "ground_state": {"method": "r²SCAN+rVV10", "program": "dft", "energy_above_hull_meV_per_atom": 89, "magnetic_order": "none"}, "notes_on_the_results": {"notes": ["Every transition is moved up by 0.31 eV, which makes the least direct gap 0.83 eV, as in HSE06. The band gap in HSE06 is 0.68 eV, and without phonons nothing is absorbed between the two.", "The transition across r²SCAN+rVV10's least direct gap, at Γ, is weak: its Kane energy 2|p|²/m is 0.57 eV, as a mean over polarisations. The first transition at that point whose mean Kane energy is 1 eV or more lies 1.72 eV higher.", "Some polarisation reaches 1 per μm at 0.85 eV, and at 1.24 eV all of them do, a spread of 0.39 eV. The first polarisation lies at 26° from a and the last along b, 90° apart.", "Up to 8 eV, the mean ε₂, smoothed by 0.1 eV, has peaks of 12 at 3.6 eV and 12 at 4.8 eV.", "Light of 589 nm lies above the direct gap, so the index there is the real part of a complex one, which we haven't tested and which can change fast with the wavelength. The mean index doesn't rise from 656 nm to 486, where it is 3.82 and 3.61, so it has no Abbe number.", "Sunlight (AM1.5G) offers 61.0 mA/cm² above the band gap of 0.68 eV, of which a film 500 nm thick on a mirror, with no reflection at its front, absorbs 48.0 by direct transitions. With only the radiative loss of a perfect absorber with that gap, a film's efficiency would be 17.8%.", "The onsets share the error of HSE06's gap. In our tests on 27 semiconductors to which it gave under 1 eV, HSE06 missed the measured gap by 0.2 eV on average.", "The remaining notes are on the crystal's structure and ground state.", "The crystal lies 89 meV per atom above another structure of this formula, a measured one (COD 7222712) in space group C2/c too but with its atoms arranged differently.", "In r²SCAN+rVV10, a gap as narrow as this crystal's is often half the real one, or less."]}, "run_times": {"this_property": ["HSE06 single point with band energies (18 atoms, 36 k-points, bands at 4 k-points): 29 s on 32 vCPUs (AMD EPYC).", "r²SCAN+rVV10 single point with independent-particle optics (18 atoms, 72 k-points, 36-point k-mesh for the optics, 219 bands, k·p interpolation between the k-points): 1.7 min on 16 vCPUs (Intel Xeon).", "r²SCAN+rVV10 single point with independent-particle optics (18 atoms, 72 k-points, 1 k-point for the optics, 59 empty bands): 35 s on 16 vCPUs (Intel Xeon).", "Together these used 52 vCPU-minutes."]}}